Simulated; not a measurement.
{"formula": "Ca3Mg4Cu2", "space_group": "C2/m", "property": "plasma frequency and Fermi velocity", "method": {"name": "r²SCAN", "program": "The DFT code and BoltzTraP2 26.3.1", "known_error": "In our tests on 28 metals, its plasma frequencies missed the measured ones by 13% in the median and were mostly too high, most of all in the magnets Fe and FeSn, at 1.7 and 2.6 times the measured."}, "notes": ["BoltzTraP2 interpolated the bands from 5772 irreducible k-points. The sums over the Fermi surface are at 300 K, without spin–orbit coupling. The plasma frequency is Drude's, unscreened. All electrons are taken to have one mean free path λ, which isn't calculated. Correlations that make electrons heavier are left out."], "values": {"plasma_frequency_eV": 4.33, "rms_fermi_velocity_1e5_m_per_s": 5.43, "resistivity_times_mean_free_path_1e-16_ohm_m2": 16.0, "lowest_plasma_frequency_eV": 3.94, "highest_plasma_frequency_eV": 4.55, "resistivity_times_mean_free_path_along_best_axis_1e-16_ohm_m2": 14.5, "resistivity_times_mean_free_path_along_worst_axis_1e-16_ohm_m2": 18.6}, "structure": {"cell": {"a": 16.093, "b": 3.86, "c": 7.492, "beta": 95.62}, "sites": [["Ca", "2a", 0, 0, 0], ["Ca", "4i", 0.1567, 0, 0.36], ["Mg", "4i", 0.1996, 0, 0.8552], ["Mg", "4i", 0.4424, 0, 0.3244], ["Cu", "4i", 0.3643, 0, 0.9545]], "relaxed_in": "r²SCAN", "starting_structure": "a calculated one from the Alexandria database"}, "ground_state": {"method": "r²SCAN", "program": "dft", "energy_above_hull_meV_per_atom": 117, "magnetic_order": "none"}, "notes_on_the_results": {"notes": ["The plasma frequency is 4.55 eV along b, 4.46 at 8° from a and 3.94 at 8° from the normal to the ab plane, with a root mean square of 4.33. On their own k-mesh, these sums have 0.62 states per eV and atom at the Fermi level.", "The resistivity times λ is 14.5 × 10⁻¹⁶ Ω m² along b, 15.6 at 7° from the normal to the bc plane and 18.6 at 7° from c, with a harmonic mean of 16.0."]}, "run_times": {"this_property": ["r²SCAN single point with band energies, 13 runs (9 atoms, 200 k-points): from 9 s (bands at 262 k-points) to 68 s (bands at 1,443 k-points) on 16 vCPUs, summing to 6.0 min.", "BoltzTraP2, band interpolation and Boltzmann transport, 4 runs (9 atoms, 7 bands): from 6 s (104 irreducible k-points) to 21 s (2,018 irreducible k-points) on 4 vCPUs (AMD EPYC), summing to 43 s.", "BoltzTraP2, band interpolation and Boltzmann transport (9 atoms, 7 bands, 5,772 irreducible k-points): 84 s on 32 vCPUs (AMD EPYC).", "Together these used 2.4 vCPU-hours."]}}